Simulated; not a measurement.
{"formula": "Na2Ca3Si3O10", "space_group": "C2/c", "property": "relaxed structure and formation energy", "method": {"name": "r²SCAN", "program": "dft", "known_error": "On oxides and halides in our tests, it missed measured formation enthalpies by 0.07 eV per atom and volumes by 1% on average. Its competing phases and elements may have used any of our builds. Put on one zero, their energies agreed within 0.13 meV per atom in nine of ten, but about one magnetic run in fifty ended in another state."}, "notes": ["A learned potential took the relaxation's first steps, and DFT finished it. No distortion of lower symmetry was looked for, except any that an order of spins or orbitals brings, so the crystal may be unstable against one.", "The hull is built from a list of measured and predicted phases of these elements, in the same method. Most of those were relaxed by a learned potential and then loosely by DFT, which in a few left the potential's cell as it was.", "A label such as Ca1 counts that element's sites, in the structure's order.", "The formation energy is relative to bcc Na, fcc Ca, diamond Si and O₂ molecules.", "Our list of phases has no other structure of this formula, so none was compared.", "The gap in r²SCAN is typically 20 to 30% too narrow, by our tests."], "structure": {"cell": {"a": 16.286, "b": 5.134, "c": 11.315, "beta": 93.16}, "sites": [["Na", "8f", 0.0441, 0.232, 0.9656], ["Ca", "4c", 0.25, 0.25, 0], ["Ca", "8f", 0.1519, 0.2363, 0.7074], ["Si", "4e", 0, 0.2042, 0.25], ["Si", "8f", 0.1512, 0.312, 0.3964], ["O", "8f", 0.043, 0.0366, 0.1507], ["O", "8f", 0.0677, 0.4146, 0.314], ["O", "8f", 0.1413, 0.4392, 0.5261], ["O", "8f", 0.1554, -0.0004, 0.3909], ["O", "8f", 0.227, 0.4635, 0.3375]], "relaxed_in": "r²SCAN", "before_relaxation": {"source": "a measured one from the Crystallography Open Database", "space_group": "C2/c", "cell": {"a": 16.38, "b": 5.16, "c": 11.74, "beta": 93}, "sites": [["Na", "8f", 0.043, 0.235, 0.966], ["Ca", "4c", 0.25, 0.25, 0], ["Ca", "8f", 0.151, 0.238, 0.707], ["Si", "4e", 0, 0.206, 0.25], ["Si", "8f", 0.151, 0.305, 0.397], ["O", "8f", 0.043, 0.036, 0.151], ["O", "8f", 0.067, 0.416, 0.311], ["O", "8f", 0.14, 0.446, 0.526], ["O", "8f", 0.157, 0.009, 0.391], ["O", "8f", 0.227, 0.466, 0.338]]}}, "values": {"formation_energy_eV_per_atom": -3.067, "energy_above_hull_meV_per_atom": 0, "cohesive_energy_eV_per_atom": 5.89, "band_gap_eV": 5.16, "gap_is_direct": false, "least_direct_gap_eV": 5.24, "density_g_per_cm3": 2.89, "volume_Å3_per_atom": 13.12, "magnetic_order": "none", "dimensions_of_bonding": 3, "is_polar": false, "nearest_neighbours_Å": {"Si–O": 1.61, "Ca–O": 2.3, "Na–O": 2.32}, "neighbours": {"Na": "7 O (5 at 2.32 to 2.54 and 2 at 3.21 to 3.30 Å), 2 Na at 2.91 and 3.22 Å and 1 Si at 3.05 Å [4 more O at 3.73 to 3.84 Å]", "Ca1": "6 O (2 at 2.31, 2 at 2.37 and 2 at 2.41 Å)", "Ca2": "6 O at 2.30 to 2.60 Å [CaO₆ octahedron, uneven bonds, angles 63 to 109°]", "Si1 and Si2": "4 O at 1.61 to 1.69 Å [SiO₄ tetrahedron, angles 100 to 116°]", "O1": "1 Si at 1.61 Å, 1 Ca at 2.32 Å and 2 Na at 2.32 and 2.33 Å", "O2": "2 Si at 1.68 and 1.69 Å (122° apart), 1 Na at 2.54 Å and 1 Ca at 2.60 Å", "O3": "1 Si at 1.62 Å, 2 Ca at 2.30 and 2.41 Å and 2 Na at 2.39 and 3.21 Å", "O4": "1 Si at 1.61 Å, 2 Ca at 2.31 and 2.40 Å and 1 Na at 2.36 Å", "O5": "1 Si at 1.63 Å and 3 Ca (1 at 2.30, 1 at 2.37 and 1 at 2.42 Å)"}, "shortest_distances_of_other_pairs_Å": {"Si–Si": 2.94, "Ca–Si": 2.97, "Na–Ca": 3.36, "Ca–Ca": 3.6}, "lowest_mixture_of_other_formulas": [{"formula": "Ca8Si5O18", "space_group": "Pbcn", "share_of_atoms": 0.574, "formation_energy_eV_per_atom": -3.312, "structure_is_from": "the Materials Project"}, {"formula": "Na2SiO3", "space_group": "Cmc2_1", "share_of_atoms": 0.333, "formation_energy_eV_per_atom": -2.555, "structure_is_from": "the Materials Project"}, {"formula": "CaSiO3", "space_group": "P-1", "share_of_atoms": 0.093, "formation_energy_eV_per_atom": -3.277, "structure_is_from": "the Materials Project"}], "energy_above_that_mixture_meV_per_atom": -11}, "measured": ["Measured at an unlisted temperature: a = 16.380 Å, b = 5.160 Å, c = 11.740 Å and β = 93.00° (Kristallografiya 16, 76, 1971; COD 1542053). The relaxed volume is 4.7% smaller. In the measured cell, the relaxed fractional coordinates put every atom within 0.06 Å of its measured place.", "Measured: volume 13.76 Å³/atom (diffraction)."], "notes_on_the_results": {"notes": ["Through its 7 O, Na shares a face with 1 Na, edges with 1 Na, 3 Ca and 3 Si, and corners with 4 Ca and 3 Si. Through its 6 O, Ca1 shares edges with 2 Na, 2 Ca and 2 Si, and corners with 2 Na, 4 Ca (Ca–O–Ca 110 to 113°) and 2 Si. Through its 6 O, Ca2 shares edges with 2 Na, 1 Ca and 1 Si, and corners with 3 Na, 4 Ca (Ca–O–Ca 110 to 124°) and 5 Si. Through its 4 O, Si1 shares edges with 2 Na, and corners with 4 Na, 4 Ca and 2 Si (Si–O–Si 122°). Through its 4 O, Si2 shares edges with 2 Na and 2 Ca, and corners with 1 Na, 4 Ca and 1 Si (Si–O–Si 122°).", "The relaxed crystal is itself among the listed phases, one from the Materials Project, and the Materials Project or the COD lists a sample in its space group.", "No moments survive from a start with parallel spins.", "The band gap is indirect, from the zone-boundary point k = (0.5, 0.5, 0) to Γ. The least direct gap lies at Γ. Here k is in the reciprocal axes of the conventional cell."]}, "run_times": {"relaxation_and_ground_state": ["The learned potential PET-MAD, first guess at the structure, which DFT may not use (36 atoms): 12 s on 4 vCPUs (AMD EPYC).", "r²SCAN single point, 2 runs (36 atoms): 16 s (96 k-points) and 26 s (24 k-points, spin-polarised) on 16 vCPUs (AMD EPYC).", "r²SCAN relaxation (36 atoms, 24 k-points, 5 steps): 13 s on 16 vCPUs (AMD EPYC).", "r²SCAN single point with band energies, 2 runs (36 atoms, 24 k-points): 15 s (bands at 27 k-points) and 36 s (bands at 63 k-points) on 16 vCPUs (AMD EPYC).", "Together these used 29 vCPU-minutes."]}}